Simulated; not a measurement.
{"formula": "CdSnAs2", "space_group": "I-42d", "property": "point defect", "of": {"defect": "V on Sn's site"}, "method": {"name": "r²SCAN+rVV10 supercell at one k-point, searched from several starting structures in PBEsol, corrected for its size, and set against HSE06's band edges, with the energies of the states that are stable or nearly so from a larger supercell of 96 atoms", "program": "VASP 6.6.1, with our DFT code for the band edges and the permittivity, and pydefect 0.10.1 for the correction", "known_error": "Twenty-nine levels of Ti to Cu, nearly all in tetrahedral semiconductors, were 0.2 eV from measured ones on average, but both in gaps of over 3.5 eV were 0.8 too high; formation energies were 0.5 eV off for Schottky and Frenkel pairs, nearly all in halides, and a like calculation of neutral oxygen vacancies was 0.8 eV off; those tests had no larger supercell and no host whose gap r²SCAN closes."}, "notes": ["Where V has a partly filled d or f shell, its levels are less sure, since r²SCAN misplaces such a shell.", "Only the nearest neighbours are listed, so longer bonds may be left out.", "The values leave out spin–orbit coupling."], "caution": "Some of these results are doubtful; see the notes after them.", "values": {"host_band_gap_eV": 0.27, "stable_charges": [0], "transition_levels": [], "formation_energy_with_fermi_level_at_valence_band_top_eV": {"+1": 1.45, "0": 1.35, "-1": 1.66}, "formation_energy_with_fermi_level_in_mid_gap_eV": 1.35, "growth_for_these_energies": {"favours_the_defect": "most", "chemical_potentials_from_elements_at_0_K_eV": {"V": -1.22, "Sn": -0.31}, "in_equilibrium_with": ["solid CdAs from the Materials Project", "solid VAs from the Materials Project"]}, "unpaired_electrons": {"0": 1}}, "structure": {"cell": {"a": 6.116, "c": 11.964}, "sites": [["Cd", "4a", 0, 0, 0], ["Sn", "4b", 0, 0, 0.5], ["As", "8d", 0.2541, 0.25, 0.125]], "relaxed_in": "r²SCAN+rVV10", "starting_structure": "a calculated one from the Materials Project"}, "ground_state": {"method": "r²SCAN+rVV10", "program": "our DFT code", "energy_above_hull_meV_per_atom": 0, "magnetic_order": "none"}, "notes_on_the_results": {"notes": ["Charges from +1 to −3 were calculated, in a supercell of 48 atoms whose images lie 11.4 Å apart. There, at one mean-value k-point, away from Γ, VASP relaxed 27 defect structures with PBEsol, and then, with r²SCAN+rVV10, the best at each charge that the defect held. A relaxation stops, often at its first step in the second functional, once it is predicted to gain under 4 meV more in the first or 8 meV in the second, and that gain is counted. One that runs out of steps may have up to 50 meV left. The size correction (after Kumagai and Oba) uses a static permittivity of 15.5 to 17.0 by axis, from our DFT code's perturbation theory with r²SCAN. That functional gives this crystal next to no gap, so the permittivity is a rough one, from a coarse k-mesh that avoids the points of high symmetry.", "Aligned by the mean electrostatic potential, HSE06's valence-band top lies 0.14 eV below r²SCAN+rVV10's, and its conduction-band bottom 0.11 eV above r²SCAN+rVV10's, whose gap is 0.02 eV with the supercell's settings. Since its bands meet or nearly do, r²SCAN+rVV10's edges needn't be the same states as HSE06's, so whatever rests on them is rough. Unless it is said below, a deep level stays put while those edges move, so its depth changes by that edge's shift.", "With r²SCAN+rVV10, VASP also relaxed the states that are stable or nearly so in a larger supercell, of 96 atoms whose images lie 14.3 Å apart, and corrected them likewise. That changed their energies by +0.01 eV at +1, 0.00 eV at 0 and +0.03 eV at −1. The results include those changes, while the structures and any other state's energy are the first cell's. Counting from the valence-band top, the first cell alone gave no level in the gap.", "The defect is neutral at every Fermi level, with no level in the gap. No positive state was found to be stable in the gap (though the crossing (+1/0) lies only 0.10 eV inside the valence band). No negative state was found to be stable in the gap (though the crossing (0/−1) lies only 0.03 eV inside the conduction band).", "At a charge of 0, with one unpaired electron and 77% of the atoms' spin on one V, it has 4 As at 2.41 Å, where Sn had 4 As at 2.61 Å.", "With the Fermi level at the valence-band top, the formation energy is 2.96 eV at a charge of −2 and 4.95 eV at −3. By these runs those charges are never stable, and in a larger cell the defect may not keep them.", "The remaining notes are on the crystal's structure and ground state.", "The ground state's bands, in r²SCAN+rVV10, touch or overlap only slightly, and that functional can close a real gap."]}, "run_times": {"this_property": ["Our DFT code, r²SCAN single point, 2 runs (8 atoms): 5 s (75 k-points) and 12 s (432 k-points) on 4 vCPUs (AMD EPYC).", "Our DFT code, r²SCAN single point with band energies, 2 runs (8 atoms, 200 k-points): 11 s (bands at 112 k-points) and 23 s (bands at 301 k-points) on 16 vCPUs (Intel Xeon).", "Our DFT code, r²SCAN single point with band energies, 3 runs (8 atoms): from 7 s (75 k-points, bands at 4 k-points) to 15 s (200 k-points, bands at 15 k-points) on 4 vCPUs (AMD EPYC), summing to 31 s.", "Our DFT code, HSE06 single point (8 atoms, 75 k-points): 20 s on 16 vCPUs (AMD EPYC).", "Our DFT code, HSE06 single point with band energies, 3 runs (8 atoms, 75 k-points, bands at 3 k-points): 41 to 86 s each on 16 vCPUs, summing to 3.5 min.", "Our DFT code, r²SCAN DFPT permittivity and Born charges with their ground state (8 atoms, 32 k-points): 4.8 min on 4 vCPUs (AMD EPYC).", "Our DFT code, r²SCAN DFPT Γ-point phonons with their ground state (8 atoms, 32 k-points): 13 min on 4 vCPUs (AMD EPYC).", "pydefect, finite-size charge corrections, 36 runs: 2 to 3 s each on 4 vCPUs (AMD EPYC), summing to 78 s.", "Its runs, timed or not, include those on the perfect crystal, and any on an element, but not those behind its hull of competing phases."]}}